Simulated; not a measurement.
{"formula": "Ca2N", "space_group": "R-3m", "property": "relaxed structure and ground state", "method": {"name": "B3LYP", "program": "dft", "in_general": "The crystal is relaxed with density functional theory in a plane-wave PAW code, using B3LYP, a hybrid functional that was fitted to molecules, with a fifth of exact exchange, with spin. DFT starts from a learned potential's guess (PET-MAD or PET-OMat) where that lies near the starting structure, and from the starting structure too where the guess goes far. A few collinear magnetic orders are tried wherever a moment survives, and the relaxation keeps the starting symmetry unless such an order lowers it. All this is at 0 K, for perfectly ordered crystals, without zero-point energy, spin–orbit coupling, a Hubbard U or long-range dispersion forces. Here r²SCAN relaxes each crystal first and searches its magnetic orders. B3LYP then relaxes it again on a coarser k-mesh, and its energy is corrected to the usual mesh by the change that r²SCAN shows between the two. In HSE06, where we tested it, that leaves an error of about 2 meV per atom in an insulator, and up to 20 in a metal. Where both functionals give a crystal no moments and a gap of over 0.15 eV, and r²SCAN shows that the coarser mesh displaces its structure, that is corrected in the same way."}, "notes": ["B3LYP began from r²SCAN's result, and ran on a coarser k-mesh. Its energy is corrected to the usual mesh by the change that r²SCAN shows between the two, which in a metal leaves it uncertain by 5 to 20 meV per atom."], "structure": {"cell": {"a": 3.62, "c": 19.397}, "sites": [["Ca", "6c", 0, 0, 0.2693], ["N", "3a", 0, 0, 0]], "relaxed_in": "B3LYP", "starting_structure": "a measured one from the Crystallography Open Database", "before_relaxation": {"space_group": "R-3m", "cell": {"a": 3.627, "c": 18.972}, "sites": [["Ca", "6c", 0, 0, 0.2663], ["N", "3a", 0, 0, 0]]}}, "values": {"volume_Å3_per_atom": 24.46, "density_g_per_cm3": 2.13, "formation_energy_eV_per_atom": -0.865, "band_gap_eV": 0.0, "magnetic_order": "none"}, "measured": ["Measured at 298 K: a = 3.627 Å and c = 18.972 Å (Baker et al., Acta Crystallographica E, 2001; COD 2200084). The relaxed volume is 1.9% larger. In the measured cell, the relaxed fractional coordinates put every atom within 0.06 Å of its measured place."], "notes_on_the_results": {"notes": ["Relaxed Ca₂N: space group R-3m, 3 atoms in the primitive cell, 24.46 Å³ per atom, 2.13 g/cm³", "Neighbours: Ca has 3 N at 2.43 Å [CaN₃, with angles of 96°]. N has 6 Ca at 2.43 Å [NCa₆ octahedron, angles 84 to 96°]. The shortest Ca–Ca distance is 3.25 Å.", "The strongest bonds, judged by their lengths, form layers, and the shortest contact between those is Ca–Ca at 4.50 Å.", "Formation energy: −0.865 eV per atom, from fcc Ca (space group Fm-3m) and N₂ molecules.", "Magnetism: no moments.", "r²SCAN had relaxed the crystal to 23.97 Å³ per atom.", "Band gap (B3LYP): none, so it is a metal."]}, "run_times": {"this_calculation": ["r²SCAN single point, 5 runs (3 atoms): from 3 s (432 k-points) to 7 s (2,916 k-points) on 4 vCPUs, summing to 27 s.", "r²SCAN relaxation (3 atoms, 578 k-points, spin-polarised, 6 steps): 10 s on 4 vCPUs (AMD EPYC).", "r²SCAN relaxation (3 atoms, 3,200 k-points, 5 steps): 8 s on 16 vCPUs (AMD EPYC).", "B3LYP relaxation (3 atoms, 432 k-points, 5 steps): 1.9 min on 16 vCPUs (AMD EPYC).", "Together these used 34 vCPU-minutes."]}}